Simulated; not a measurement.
{"formula": "CaMg2BiAs", "space_group": "P3m1", "property": "effective masses", "method": {"name": "r²SCAN+rVV10 without spin–orbit coupling or phonons, as the bare bands' conductivity masses, averaged over each edge's carriers at 300 K", "program": "The DFT code and BoltzTraP2 26.3.1", "known_error": "In our tests on two lead chalcogenides, of whose gaps spin–orbit coupling takes much, masses without it were about four times the measured ones or more."}, "notes": ["A carrier's mass is the harmonic mean over directions.", "The distance to the next band is the least at one k-point, among the states within 0.1 eV of the edge.", "Spin–orbit coupling splits a degenerate valence top, and can make the holes' density-of-states mass lighter.", "The remaining notes are on the crystal's structure and ground state.", "The ground state's two gaps alone don't show whether spin–orbit coupling has inverted the bands.", "Without spin–orbit coupling, the gap in r²SCAN+rVV10 of a compound of Pb, Bi or Po can be far wider than the real one, as it is in PbTe and Bi₂Te₃.", "With spin–orbit coupling a gap in r²SCAN+rVV10 is usually too narrow, unless the bands are inverted, so it needn't be nearer the real one than the gap without."], "caution": "Some of these results are doubtful; see the notes after them.", "structure": {"cell": {"a": 4.535, "c": 7.38}, "sites": [["Ca", "1a", 0, 0, 0], ["Mg", "1b", "1/3", "2/3", 0.3395], ["Mg", "1c", "2/3", "1/3", 0.5992], ["Bi", "1b", "1/3", "2/3", 0.7441], ["As", "1c", "2/3", "1/3", 0.2346]], "relaxed_in": "r²SCAN+rVV10", "starting_structure": "a calculated one from the Open Quantum Materials Database"}, "values": {"electron_mass_mₑ": 0.39, "electron_masses_by_direction_mₑ": {"in the ab plane": 0.27, "along c": 2.3}, "electron_density_of_states_mass_mₑ": 1.8, "effective_density_of_conduction_states_at_300_K_per_cm3": 6.1e+19, "conduction_bottom_at": "M", "distance_to_the_next_conduction_band_eV": 0.93, "hole_mass_mₑ": 0.45, "hole_masses_by_direction_mₑ": {"in the ab plane": 0.35, "along c": 1.1}, "hole_density_of_states_mass_mₑ": 0.9, "effective_density_of_valence_states_at_300_K_per_cm3": 2.2e+19, "valence_top_at": "Γ", "distance_to_the_next_valence_band_eV": 0.0}, "ground_state": {"method": "r²SCAN+rVV10", "program": "dft", "energy_above_hull_meV_per_atom": 38, "magnetic_order": "none"}, "notes_on_the_results": {"notes": ["Spin–orbit coupling, which is left out, takes much of HSE06's gap, so the real masses may be far from these, and even several times lighter.", "Two bands meet at the valence top.", "HSE06 puts the conduction bottom at Γ, so the electrons' masses may differ from these."]}, "run_times": {"this_property": ["r²SCAN+rVV10 single point with band energies, 3 runs (5 atoms, 75 k-points): from 5 s (bands at 1 k-point) to 20 s (bands at 219 k-points) on 4 vCPUs (AMD EPYC), summing to 37 s.", "r²SCAN+rVV10 single point with band energies, 4 runs (5 atoms, 75 k-points): from 8 s (bands at 257 k-points) to 10 s (bands at 320 k-points) on 16 vCPUs (AMD EPYC), summing to 35 s.", "BoltzTraP2, band interpolation and Boltzmann transport (5 atoms, 4 bands, 752 irreducible k-points): 42 s on 4 vCPUs (AMD EPYC).", "Together these used 15 vCPU-minutes."]}}